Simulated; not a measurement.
{"material": "amorphous Al₅₆Nb₄₄ oxide", "nominal_atomic_percent": {"Al": 19.05, "Nb": 14.97, "O": 65.99}, "how_its_cells_were_made": "The learned potential PET-MAD-S 1.6 cooled 6 melts of about 100 atoms (starting temperature 3100 to 4000 K) at 67 to 87 K/ps, with its pressure corrected to DFT's, to 45% of their starting temperature, and then to 300 K in a few ps. VASP, in r²SCAN+rVV10 without spin, then relaxed each glass's atoms and volume at 0 K. Springs kept the hot anions from pairing. So fast a quench leaves more disorder than a real glass has, and the composition may really crystallise or unmix.", "cells": 6, "density": {"method": "The volume that VASP's r²SCAN+rVV10 gave after the learned potential's quench.", "known_error": "It was 4% from the measured density (root mean square) in 45 oxide glasses and dense films.", "g_per_cm3": 3.99}, "thermal_conductivity": {"method": "Calculated by the harmonic theory of Allen and Feldman, in r²SCAN+rVV10 without spin, by our plane-wave PAW DFT code. That relaxed each cell's atoms again at its volume, to 0.003 eV/Å, and found its force constants by perturbation theory, at 500 eV and Γ. They were interpolated to 4×4×4 wavevectors, with the long-ranged forces of the Born charges. A mode's diffusivity sums its couplings to the others by the heat flux, and we gave that sum's delta function a Gaussian's standard deviation of 1.3 meV, which is four spacings of the lower half of the modes. The modes have Bose–Einstein statistics, and the structure is frozen at every temperature. Anharmonicity, the long free paths of sound waves, any electrons' heat and a film's interfaces are left out.", "known_error": "It usually reads low, and it failed its check on films. For about 55 bulk oxide glasses at room temperature, it gave a median 0.8 of the measured value, and 0.65 to 1.1 for eight in ten. About a quarter of those were measured as diffusivities, which we multiplied by our own heat capacities. For 19 oxide and nitride films the median was 0.8 too, but that range was 0.5 to 1.6, and it predicted the changes between one laboratory's films no better than assuming none. In–Zn and In–Ga–Zn oxides read 0.45 to 0.75, and no oxide of Hf or Zr could be checked. Other temperatures are nearly unchecked, and the cold values can be much lower still, as Si₃N₄'s was at 100 K.", "numerical_tests": "In tests on three to fourteen oxide cells each, other k-points, a higher cutoff or HSE06 moved the value at 300 K by under 2%. Twice the atoms moved Al₂O₃'s by 2%, and SiO₂'s by −1 ± 8%. VASP's force constants, with our own sum, agreed within 3% in two cells.", "cautions": ["Some of these results are doubtful; see the notes after them."], "at_300_k_w_per_m_k": 0.98, "its_standard_error_over_the_cells": 0.03, "by_cell_at_300_k_w_per_m_k": {"1": 0.909, "2": 0.988, "3": 0.956, "4": 1.09, "5": 0.995, "6": 0.942}, "thermal_diffusivity_at_300_k_mm2_per_s": 0.423, "by_temperature_w_per_m_k": {"100 K": 0.438, "150 K": 0.639, "200 K": 0.788, "250 K": 0.898, "300 K": 0.98, "400 K": 1.09, "500 K": 1.15, "600 K": 1.19}, "notes_on_the_results": {"cautions": ["In cell 1, some interpolated modes away from Γ are imaginary, and are left out."]}}, "minimum_thermal_conductivity": {"method": "Cahill and Pohl's formula, for comparison, with the speeds of sound from Voigt's averages of VASP's r²SCAN+rVV10 elastic constants. For those a learned potential proposed how the ions follow a strain.", "known_error": "For about 75 oxides and nitrides, the value at 300 K was a median 1.0 times the measured one, and 0.7 to 1.6 for eight in ten. Such cells' Young's moduli average about a fifth under the measured ones, so the speeds are probably a tenth low.", "longitudinal_and_transverse_speeds_km_per_s": [6.04, 3.29], "at_300_k_w_per_m_k": 1.1, "at_high_temperature_w_per_m_k": 1.3}, "thermodynamics": {"method": "Our harmonic sums over the same r²SCAN+rVV10 modes of our DFT code, at constant volume.", "known_error": "They weren't checked against measurements. They leave out anharmonicity, expansion, the glass transition and the configurational entropy.", "heat_capacity_j_per_g_k": {"100 K": 0.203, "150 K": 0.329, "200 K": 0.434, "250 K": 0.517, "300 K": 0.581, "400 K": 0.668, "500 K": 0.72, "600 K": 0.752}, "vibrational_entropy_at_300_k_j_per_k_and_mole_of_atoms": 16.1, "zero_point_energy_mev_per_atom": 81.7}, "vibrations": {"method": "Our sums over the same harmonic r²SCAN+rVV10 modes and Allen–Feldman diffusivities of our DFT code, with the cells pooled. A participation ratio is 1 where all atoms share a mode's energy equally.", "known_error": "They weren't checked against measurements. In four cells of various glasses, VASP's wavenumbers agreed within about 5 cm⁻¹ (root mean square). So small a cell describes the lowest band poorly, and overstates a localised mode's participation ratio.", "columns": ["per cent of the modes", "their mean diffusivity in mm²/s", "per cent of the conductivity at 300 K", "their mean participation ratio at Γ", "per cent of the infrared intensity at Γ, by the Born charges of every cell"], "by_wavenumber_per_cm": {"0 to 100": [5.3, 0.803, 14.3, 0.28, 0.5], "100 to 200": [13.9, 0.529, 24.1, 0.39, 2.8], "200 to 300": [16.3, 0.449, 22.2, 0.46, 7.7], "300 to 400": [14.5, 0.382, 15.1, 0.45, 11.2], "400 to 500": [12.2, 0.314, 9.0, 0.39, 15.0], "500 to 600": [11.2, 0.277, 6.2, 0.32, 17.5], "600 to 700": [8.9, 0.27, 3.9, 0.29, 18.4], "700 to 800": [7.1, 0.293, 2.7, 0.25, 14.1], "800 to 900": [6.0, 0.278, 1.7, 0.19, 8.3], "900 to 1000": [4.2, 0.225, 0.7, 0.13, 4.0], "1000 to 1100": [0.5, 0.069, 0.0, 0.04, 0.6]}}, "dielectric_response": {"method": "Perturbation theory in r²SCAN+rVV10 by our DFT code, on a shifted 2×2×2 mesh, with the ions' part from the harmonic modes at Γ. One soft mode can dominate that part in a cell, so these are medians over every cell.", "known_error": "These weren't themselves checked against measurements. In 356 oxide cells both constants were a median 2% above those of a method in VASP, whose static constant erred by about 25% against measured oxides. That one was 1.6 to 1.8 times too high for five of nine films with much La or Zr, and only 0.4 to 0.6 of the four highest measured constants, those of Nb₂O₅, SrTa₂O₆, LaLuO₃ and a bismuth borate.", "electronic_dielectric_constant": 3.68, "static_dielectric_constant": 13.3, "mean_born_charges_e": {"Al": 3.15, "Nb": 5.28, "O": -2.11}}, "run_times": ["r²SCAN+rVV10 relaxation, perturbation theory with a field and Allen–Feldman sums in our DFT code, 6 runs (100 atoms): 423 to 513 s each on 16 vCPUs (AMD EPYC)."]}